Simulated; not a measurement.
{"formula": "Zn3GaRhO6", "space_group": "R3m", "property": "second-order optical susceptibility", "method": {"name": "r²SCAN perturbation theory to third order, for the electrons at low frequency with the ions held", "program": "The DFT code, with our own scripts for the figures over directions", "known_error": "In our tests on CdTe, ZnGeP₂, GaAs and ZnO, whose gaps in r²SCAN are under 1.5 eV, the largest entries were 1.2, 1.2, 1.35 and 3.2 times those measured with infrared light (ZnO's by Zu et al., arXiv:2304.14532), and a smaller entry was far rougher."}, "notes": ["The response has local fields but no excitons, and keeps r²SCAN's own gap, which is about 0.9 eV on its k-mesh, though a mesh can miss the band edges.", "d is half of χ⁽²⁾, in Voigt's notation with x along a and z along c. Symmetry, and Kleinman's at low frequency, gives the entries that aren't listed, and all change sign in the inverted crystal.", "A powder's d is Kurtz and Perry's root mean square over orientations, which ignores phase matching. The largest d is a size, without its sign.", "Miller's ratio is the powder's d over the cube of the mean linear susceptibility.", "r²SCAN can make the gap of an oxide of Zn far too narrow and the electrons' response too large, as in our tests it made ZnO's d₃₃ three times what Zu et al. (arXiv:2304.14532) measured.", "The remaining notes are on the crystal's structure and ground state.", "The gap of an oxide of Zn, Cd, In or tetravalent Sn in r²SCAN is often half the real one."], "structure": {"cell": {"a": 3.224, "c": 41.029}, "sites": [["Zn", "3a", 0, 0, 0], ["Zn", "3a", 0, 0, 0.1286], ["Zn", "3a", 0, 0, 0.5258], ["Ga", "3a", 0, 0, 0.3976], ["Rh", "3a", 0, 0, 0.2629], ["O", "3a", 0, 0, 0.0644], ["O", "3a", 0, 0, 0.1766], ["O", "3a", 0, 0, 0.3493], ["O", "3a", 0, 0, 0.4461], ["O", "3a", 0, 0, 0.5735], ["O", "3a", 0, 0, 0.9524]], "relaxed_in": "r²SCAN", "starting_structure": "a calculated one, made by putting other elements into a structure from the Materials Project or the Crystallography Open Database and relaxing it with the learned potential PET-OMat"}, "values": {"powder_d_pm_per_V": 2.63, "largest_d_with_pump_and_harmonic_polarised_alike_pm_per_V": 3.4, "light_polarised_for_that_d": "at θ = 57° from z and φ = −30° from x", "d_pm_per_V": {"d31": 2.65, "d22": 0.6, "d33": -0.01}, "refractive_indices_for_light_polarised": {"across c": 2.322, "along c": 2.092}, "miller_ratio_pm_per_V": 0.04}, "ground_state": {"method": "r²SCAN", "program": "dft", "energy_above_hull_meV_per_atom": 32, "magnetic_order": "none"}, "run_times": {"this_property": ["r²SCAN DFPT Raman tensors and χ⁽²⁾ with their ground state (11 atoms, 100 k-points, 675-point k-mesh for the density and further k-points of its own for the field's response): 9.1 min on 16 vCPUs (Intel Xeon)."]}}